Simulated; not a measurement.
{"material": "amorphous Fe₆₅Ni₁₉B₁₆", "nominal_atomic_percent": {"B": 16.0, "Fe": 65.0, "Ni": 19.0}, "how_its_cells_were_made": "The learned potential PET-OMat-S 1.0 cooled 4 melts of about 100 atoms (starting temperature 2600 to 3100 K) at 72 to 84 K/ps, with its pressure corrected to DFT's, to 45% of their starting temperature, and then to 300 K in a few ps. VASP, in r²SCAN at one k-point, with collinear spin from a ferromagnetic start, then relaxed each glass's atoms and volume at 0 K. So fast a quench leaves more disorder than a real glass has, and the composition may really crystallise or unmix.", "cell": "Number 4 of 4. One cell's values scatter about the glass's.", "atoms_in_the_cell": {"B": 16, "Fe": 65, "Ni": 19}, "structure": {"method": "A learned potential's quench, relaxed in r²SCAN by VASP.", "cubic_cell_side_angstrom": 10.222, "positions_angstrom": {"B": [[3.17, 6.05, 4.39], [0.02, 0.78, 6.31], [0.41, 5.74, 8.65], [8.3, 7.58, 3.23], [5.46, 2.6, 0.87], [0.31, 4.96, 7.07], [8.51, 1.79, 6.37], [2.44, 3.34, 2.7], [8.48, 4.07, 1.35], [5.94, 4.9, 5.49], [8.26, 8.6, 6.89], [0.41, 1.8, 0.23], [3.23, 6.52, 1.26], [3.71, 0.1, 2.01], [3.14, 9.53, 5.24], [9.03, 2.56, 7.85]], "Fe": [[0.32, 1.03, 4.13], [2.09, 0.81, 6.34], [5.99, 4.23, 2.28], [0.03, 9.14, 7.34], [3.08, 7.34, 9.53], [8.96, 8.02, 1.14], [8.76, 2.68, 9.96], [7.25, 6.56, 9.2], [6.34, 7.99, 2.65], [2.17, 5.35, 2.68], [0.06, 3.0, 6.18], [6.72, 4.15, 10.19], [2.56, 8.95, 7.68], [2.33, 2.48, 4.55], [4.07, 4.15, 4.15], [8.53, 4.62, 8.03], [4.31, 8.37, 1.39], [6.98, 2.55, 8.01], [5.18, 6.85, 4.86], [0.36, 3.68, 8.8], [5.82, 0.16, 1.65], [8.43, 0.32, 0.43], [6.61, 8.58, 0.24], [0.37, 10.16, 1.75], [4.92, 7.22, 7.88], [9.32, 5.57, 0.04], [7.49, 6.1, 1.64], [5.11, 3.1, 6.45], [5.36, 6.34, 0.44], [8.44, 0.51, 8.08], [4.08, 1.22, 0.31], [2.11, 1.65, 1.59], [10.19, 8.53, 3.33], [1.13, 9.07, 5.31], [4.71, 0.95, 7.74], [7.21, 2.13, 1.95], [2.42, 9.44, 0.52], [2.37, 0.17, 3.55], [9.17, 7.54, 5.25], [6.57, 9.12, 7.93], [6.18, 2.93, 4.3], [6.97, 6.69, 6.55], [2.39, 3.01, 9.64], [9.19, 6.81, 7.61], [4.62, 9.36, 3.72], [4.87, 9.18, 6.31], [8.44, 2.01, 4.33], [0.37, 9.91, 9.65], [3.77, 4.03, 1.19], [6.42, 0.54, 3.98], [9.79, 5.88, 2.61], [4.42, 2.03, 2.75], [6.93, 8.59, 5.02], [4.78, 2.97, 9.02], [1.76, 5.44, 0.12], [1.24, 7.49, 1.44], [4.32, 1.22, 5.17], [9.5, 5.19, 5.28], [1.84, 4.69, 5.53], [4.05, 5.33, 6.45], [6.09, 4.83, 7.82], [0.62, 3.77, 1.25], [2.73, 7.94, 3.24], [8.29, 9.9, 2.82], [1.17, 6.93, 6.82]], "Ni": [[7.31, 6.02, 4.16], [0.52, 1.48, 8.18], [4.58, 6.14, 2.71], [6.4, 1.13, 9.76], [2.84, 2.88, 7.17], [8.26, 4.06, 3.29], [7.62, 3.86, 5.91], [8.62, 8.55, 9.08], [3.13, 7.56, 5.72], [8.75, 10.05, 5.45], [2.61, 0.76, 8.83], [1.12, 6.67, 4.41], [2.17, 5.08, 7.96], [6.64, 0.94, 6.24], [4.56, 9.32, 9.26], [0.45, 3.57, 3.66], [4.08, 5.15, 9.16], [0.68, 7.6, 9.3], [9.54, 2.04, 2.1]]}}, "density": {"method": "The volume that VASP's r²SCAN gave after the learned potential's quench.", "known_error": "Against 31 measured amorphous metals it was 3% high on average, and its root-mean-square error in a change was 9%.", "g_per_cm3": 7.65}}